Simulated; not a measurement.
{"formula": "UCu2Ge2", "space_group": "I4/mmm", "property": "altermagnetism and spin splitting", "method": {"name": "r²SCAN", "program": "dft", "known_error": "Its classing of a given order agreed with a second analysis for all 137 antiferromagnets in our tests, so it is as sure as the calculated order and structure."}, "notes": ["These values belong to the calculated collinear order, which may well not be the real one, and another order would have others.", "In the calculated order, spins are opposed in half of the U–U pairs at 4.09 Å and in half at 5.78 Å. The real crystal's pattern can be another.", "The values leave out spin–orbit coupling.", "The remaining notes are on the crystal's structure and ground state.", "A partly filled 5f shell has several states in r²SCAN, and a calculation can end in one that is up to 0.1 eV per atom above the lowest, with another gap and another ranking of the magnetic orders. In our tests, r²SCAN's volumes for metals with moments on uranium ran from 4% too small to 7% too large.", "The moments on uranium are the spins alone, without the orbital moment, which opposes the spin and is usually as large or larger. The real moments on uranium, and their order, may be quite different, and in many such metals they vanish.", "DFT can miss strong correlation in the 5f bands of uranium, so the real states at the Fermi level may be quite different.", "r²SCAN can give a metal moments that are too large, or that the real one lacks, and can choose the wrong order."], "caution": "The crystal's structure or ground state is in some doubt; see the notes after the results.", "structure": {"cell": {"a": 4.085, "c": 10.253}, "sites": [["U", "2a", 0, 0, 0], ["Cu", "4d", 0, 0.5, 0.25], ["Ge", "4e", 0, 0, 0.3785]], "relaxed_in": "r²SCAN", "starting_structure": "a calculated one from the Materials Project"}, "values": {"is_altermagnet": false, "largest_spin_moment_within_a_sphere_μB": 2.51}, "measured": ["Measured: ordered moment 1.6 μB (ThCr2Si2 type, for U)."], "ground_state": {"method": "r²SCAN", "program": "dft", "energy_above_hull_meV_per_atom": 0, "magnetic_order": "antiferromagnetic"}, "notes_on_the_results": {"notes": ["It isn't an altermagnet, since a translation takes one spin's atoms to the other's, which makes the two spins' bands the same at every k-point. None of the orders that were searched is one.", "The remaining notes are on the crystal's structure and ground state.", "In its magnetic order, a distortion strains the crystal by up to 1.2% and shifts atoms by up to 0.01 Å, which is averaged out in the structure that is given."]}}